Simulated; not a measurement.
{"formula": "C8H11ClCuN2O3S", "space_group": "P-1", "property": "band gap", "method": {"name": "HSE06, without phonons or spin–orbit coupling", "program": "dft", "known_error": "In our tests on nine magnetic oxides of copper, HSE06's gap was always wider than the measured one, by 1.4 eV on average."}, "notes": ["The least direct gap is taken within one spin.", "Excitations within a partly filled d shell can absorb light far below this gap.", "Coordinates of k are in the reciprocal axes of the conventional cell.", "The remaining notes are on the crystal's structure and ground state.", "r²SCAN binds monovalent Cu in oxides too weakly against divalent Cu and the metal, by about 0.1 eV for each Cu atom in our test against measurement. So it makes Cu₂O unstable against CuO and Cu, though the real one is stable. r²SCAN binds monovalent Cu in halides too weakly against divalent Cu and the metal, by 0.3 to 0.5 eV for each Cu atom in our tests against measurement. So it makes the real CuCl, CuBr and CuI unstable, and halides with less Cu too stable.", "r²SCAN+rVV10 can choose the wrong magnetic order, or give one to a crystal that really has none."], "caution": "The crystal's structure or ground state is in some doubt; see the notes after the results.", "values": {"band_gap_eV": 3.71, "gap_type": "between opposite spins", "valence_top_at": "zone-boundary point k = (0.5, 0, −0.5)", "conduction_bottom_at": "Γ", "least_direct_gap_eV": 3.83, "least_direct_gap_at": "Γ", "sizes_of_the_largest_moments_within_atomic_spheres_μB": {"Cu": 0.71}}, "structure": {"cell": {"a": 8.115, "b": 8.168, "c": 9.021, "alpha": 105.26, "beta": 97.87, "gamma": 112.21}, "sites": [["N", "2i", 0.1263, 0.2183, 0.315], ["N", "2i", 0.1359, 0.6857, 0.7705], ["H", "2i", 0.006, 0.2479, 0.6594], ["H", "2i", 0.0418, 0.5474, 0.7311], ["H", "2i", 0.1811, 0.6693, 0.5402], ["H", "2i", 0.1866, 0.4648, 0.9259], ["H", "2i", 0.2619, 0.8972, 0.6799], ["H", "2i", 0.3034, 0.2305, 0.7373], ["H", "2i", 0.3504, 0.182, 0.2607], ["H", "2i", 0.3738, 0.641, 0.7616], ["H", "2i", 0.41, 0.8543, 0.9037], ["H", "2i", 0.4281, 0.5988, 0.012], ["H", "2i", 0.4809, 0.1962, 0.5342], ["Cu", "2i", 0.0105, 0.2079, 0.102], ["C", "2i", 0.0295, 0.2363, 0.4231], ["C", "2i", 0.0898, 0.2405, 0.5762], ["C", "2i", 0.1477, 0.7557, 0.636], ["C", "2i", 0.2552, 0.2288, 0.6185], ["C", "2i", 0.2836, 0.2032, 0.3548], ["C", "2i", 0.299, 0.6067, 0.9724], ["C", "2i", 0.3161, 0.7048, 0.8506], ["C", "2i", 0.3534, 0.2092, 0.506], ["O", "2i", 0.0932, 0.7579, 0.0933], ["O", "2i", 0.2195, 0.6093, 0.2441], ["O", "2i", 0.4249, 0.9078, 0.2237], ["S", "2i", 0.2608, 0.7311, 0.1478], ["Cl", "2i", 0.2211, 0.1465, 0.9816]], "relaxed_in": "r²SCAN+rVV10", "starting_structure": "a measured one from the Crystallography Open Database"}, "ground_state": {"method": "r²SCAN+rVV10", "program": "dft", "energy_above_hull_meV_per_atom": 224, "band_gap_eV": 1.56, "magnetic_order": "ferromagnetic", "kind_of_order_is_decided_in_this_method": false}, "notes_on_the_results": {"notes": ["The valence top is in the majority spin, and the conduction bottom in the other.", "The remaining notes are on the crystal's structure and ground state.", "Its volume ends 5% smaller than in the measured structure from which it began. The calculation leaves out thermal and zero-point expansion.", "The magnetic order is undecided, since the lowest states are too close to rank with confidence."]}, "run_times": {"this_property": ["HSE06 single point with band energies (54 atoms, 18 k-points, bands at 7 k-points, spin-polarised): 2.5 min on 32 vCPUs (Intel Xeon)."]}}